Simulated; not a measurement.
{"formula": "Pb3Mn5V2O16", "space_group": "P-3m1", "property": "magnetic ordering temperature, exchange couplings and magnons", "method": {"name": "r²SCAN+U (U = 1.7 eV on Mn and 1 eV on V) fit to collinear orders' energies, with a classical Monte Carlo", "program": "The DFT code and UppASD 6.0.2", "known_error": "On oxides and fluorides with a U it was mostly too low, and came within a quarter of the measured ordering temperature for 7 of 9 in our first test but only 1 of 11 in a second, where it gave 0.1 to 2 times the measured one, and it was far too high for a ferromagnetic iodide."}, "notes": ["These values belong to the calculated collinear order, which may well not be the real one, and another order would have others.", "The couplings are from the energies of collinear orders, with the relaxed crystal held. 20 runs were made, in cells of up to 52 atoms. The k-meshes have 36 to 75 points.", "The Curie–Weiss temperature is much rougher than an ordering temperature, and can have the wrong sign where couplings compete.", "A coupling's neighbours are the number of such pairs that an atom of its first site has, on average.", "With a U the couplings and magnons may still be too strong. Classical spins order too low, which can hide that in the temperature.", "An element's sites are numbered as they come in the structure.", "The values leave out spin–orbit coupling.", "The remaining notes are on the crystal's structure and ground state.", "In our tests on oxides of divalent Mn or Ni, the gap in r²SCAN with a U was mostly too narrow, by up to 1.8 eV.", "r²SCAN+U can choose the wrong magnetic order, or give one to a crystal that really has none."], "caution": "Some of these results are doubtful; see the notes after them.", "structure": {"cell": {"a": 5.732, "c": 11.391}, "sites": [["Pb", "1a", 0, 0, 0], ["Pb", "2d", "1/3", "2/3", 0.2354], ["Mn", "2c", 0, 0, 0.3091], ["Mn", "3f", 0.5, 0, 0.5], ["V", "2d", "1/3", "2/3", 0.8628], ["O", "2d", "1/3", "2/3", 0.0088], ["O", "2d", "1/3", "2/3", 0.5844], ["O", "6i", 0.1664, 0.8336, 0.8168], ["O", "6i", 0.1773, 0.8227, 0.4071]], "relaxed_in": "r²SCAN+U (U = 1.7 eV on Mn and 1 eV on V)", "starting_structure": "a measured one from the Crystallography Open Database"}, "values": {"curie_temperature_K": 66, "mean_field_temperature_K": 170, "curie_weiss_temperature_K": 140, "model_keeps_the_order": true, "magnon_bandwidth_meV": 46, "mean_spins_with_what_they_induce_μB": {"Mn1": 5.0, "Mn2": 3.0}, "chief_couplings": [{"pair": "Mn2–Mn2", "distance_Å": 2.87, "neighbours": 4, "J_meV": 7.23}, {"pair": "Mn2–Mn2", "distance_Å": 4.96, "neighbours": 4, "J_meV": -0.38}, {"pair": "Mn2–Mn2", "distance_Å": 5.73, "neighbours": 6, "J_meV": -1.18}, {"pair": "Mn1–Mn2", "distance_Å": 3.6, "neighbours": 6, "J_meV": 6.74}, {"pair": "Mn1–Mn2", "distance_Å": 5.42, "neighbours": 3, "J_meV": 0.4}, {"pair": "Mn1–Mn1", "distance_Å": 4.35, "neighbours": 1, "J_meV": 0.47}, {"pair": "Mn1–Mn1", "distance_Å": 5.73, "neighbours": 6, "J_meV": 0.2}, {"pair": "Mn1–Mn1", "distance_Å": 7.19, "neighbours": 6, "J_meV": -1.14}]}, "ground_state": {"method": "r²SCAN+U", "program": "dft", "energy_above_hull_meV_per_atom": 0, "magnetic_order": "ferromagnetic", "kind_of_order_is_decided_in_this_method": false}, "notes_on_the_results": {"notes": ["They are fitted to E = −Σ J e·e over pairs of unit vectors, so a positive J favours parallel spins. There are 11 couplings, out to 7.2 Å, which take in those of longer bonds. Of the couplings, 2 are too small to tell from none, and taken as none. The fit misses the energies by 0.17 meV per spin, where those energies span 33 meV per spin.", "All of one atom's couplings add up to: Mn1 +36.5, Mn2 +48.0 meV.", "In the model this order is stable against every small turn, so no spiral, canting or other order lies lower.", "In one direction its order has next to no stiffness, since its layers or chains are hardly coupled or since couplings cancel, and a lone layer or chain of such spins never quite orders. So the Monte Carlo's figure is only an estimate: the temperature at which the order spreads across the finite sample that was simulated, or across one of its layers. Whether and where the real crystal orders would depend on its anisotropy and on quantum fluctuations, which are left out.", "The magnons are from linear spin-wave theory without anisotropy, and some spins twist almost freely, at least in one direction, so no stiffness is given for the long waves.", "With the same couplings, quantum spins that all had one S would have mean-field and Curie–Weiss temperatures (S + 1)/S times as large as these classical ones. But the model's moments differ in size, and if the real spins do too, no such factor holds.", "The remaining notes are on the crystal's structure and ground state.", "The magnetic order is undecided, since the lowest states are too close to rank with confidence."]}, "run_times": {"this_property": ["r²SCAN+U single point, 20 runs (spin-polarised): from 12 s (26 atoms, 75 k-points) to 1.8 min (52 atoms, 36 k-points) on 16 vCPUs (AMD EPYC), summing to 16 min.", "UppASD, classical Heisenberg Monte Carlo temperature scan with the model's ground state and spin waves (5 spins and 52 couplings per cell, supercells of some thousands of spins): 47 s on 16 vCPUs (AMD EPYC).", "Together these used 4.4 vCPU-hours."]}}